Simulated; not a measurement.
{"formula": "Zn3P2", "space_group": "P4_2/nmc", "property": "an insulator's quasiparticle gap, as photoemission measures it", "method": {"name": "G₀W₀, starting from the crystal as relaxed in r²SCAN", "program": "dft", "settings": {"start": "PBE"}, "as_run": ["G₀W₀ from PBE, by the DFT code, on the structure that r²SCAN relaxed in the DFT code, with the screening's full dependence on frequency and without spin–orbit coupling or phonons."], "by_quantity": ["band gap, least direct gap: G₀W₀ from PBE"], "in_general": "One step of many-body perturbation theory corrects a starting functional's band edges for screened exchange and correlation. Excitons, phonons and spin–orbit coupling, which usually lower absorption edges, are left out. Started from r²SCAN it averaged 0.1 eV above 24 simple solids' measured gaps, and started from HSE06 0.3, scattering by 0.2. From r²SCAN, shallow filled d levels left gaps too narrow, by 1.4 eV in CuCl and 0.5 in ZnO, probably partly because our basis is incomplete. The DFT code calculates the quasiparticle levels. Our own scripts extrapolate them in plane waves and k-points, interpolate the corrections onto the crystal's denser bands, and for heavy atoms may estimate spin–orbit coupling from its effect in r²SCAN.", "caveats": ["One step of GW depends on its start. From PBE it usually leaves gaps too narrow, most with shallow filled d levels, or where it more than doubles PBE's gap."]}, "notes": ["G₀W₀ from PBE, by the DFT code, on the structure that r²SCAN relaxed in the DFT code, with the screening's full dependence on frequency and without spin–orbit coupling or phonons."], "values": {"band_gap_by_G₀W₀_from_PBE_in_eV": 0.99, "least_direct_gap_by_G₀W₀_from_PBE_in_eV": 0.99, "excess_of_the_least_direct_gap_over_the_band_gap_by_G₀W₀_from_PBE_in_eV": 0}, "structure": {"origin_choice": 2, "cell": {"a": 8.03, "c": 11.336}, "sites": [["Zn", "8g", 0.25, 0.0335, 0.1354], ["Zn", "8g", 0.25, 0.5029, 0.3972], ["Zn", "8g", 0.25, 0.5336, 0.8568], ["P", "4c", 0.75, 0.25, 0.0029], ["P", "4d", 0.25, 0.25, 0.4957], ["P", "8f", 0.0038, 0.9962, 0.25]], "relaxed_in": "r²SCAN", "starting_structure": "a measured one from the Crystallography Open Database"}, "notes_on_the_results": {"notes": ["Band gap by G₀W₀: 0.99 eV, direct, at Γ.", "In PBE, G₀W₀'s two edge states lie 0.33 eV apart. With bare exact exchange in place of PBE's exchange and correlation they would lie 6.2 eV apart, so screening takes back 5.2 eV. The quasiparticles' weights Z are 0.75 at the top and 0.77 at the bottom.", "Convergence: 8 k-points, with the screening and the empty bands cut off at 100 eV, give an unconverged 0.98 eV. Extrapolating the mesh, from 4 and 8 points, changes that by +0.05 eV. Extrapolating the basis, by runs with harder PAW files and cutoffs of up to 260 eV on a coarser mesh, and by a remainder that is fitted to higher cutoffs in small cells, changes it by −0.05 eV. The numerical error is about ±0.07 eV, mostly from the basis.", "Spin–orbit coupling changes r²SCAN's gap by under 0.02 eV."], "on_the_method": {"caveats": ["The numerical error is about ±0.07 eV, mostly from the basis."], "uncertainty_of_the_calculation": {"band gap": "0.07 eV"}}}, "run_times": {"this_calculation": ["G₀W₀@PBE quasiparticle energies with their ground state, 4 runs (40 atoms): from 1.9 min (1 k-point, 2,066 bands, 105 eV screening cutoff) to 12 min (8 k-points, 1,844 bands, 100 eV screening cutoff) on 16 vCPUs (AMD EPYC), summing to 26 min.", "G₀W₀@PBE quasiparticle energies with their ground state (40 atoms, 1 k-point, 1,844 bands, 100 eV screening cutoff): 9.2 min on 4 vCPUs (Intel Xeon).", "G₀W₀@PBE quasiparticle energies with their ground state (40 atoms, 1 k-point, 7,239 bands, 260 eV screening cutoff): 33 min on 60 vCPUs (AMD EPYC).", "r²SCAN single point with band energies (40 atoms, 36 k-points, bands at 1 k-point): 37 s on 4 vCPUs (Intel Xeon 6975P-C).", "r²SCAN+SOC single point with band energies (40 atoms, 36 k-points, with a search for the band edges over many further k-points): 58 s on one H100 GPU.", "Together these used 40 vCPU-hours and 58 s of an H100."]}}